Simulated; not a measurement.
{"formula": "MnFe2Sb2(PO4)6", "space_group": "R-3", "property": "magnetic ground state among collinear orders", "method": {"name": "r²SCAN+U (U = 1.7 eV on Mn and 2.5 eV on Fe)", "program": "dft", "known_error": "On oxides and halides with a U in our tests, it told rightly whether a magnet has a net moment or is an antiferromagnet in 158 of 184, missed measured ordered moments by 0.3 μB on average, and gave an order to 10 of 11 that really have none. Its competing phases and elements may have used one too. Put on one zero, their energies agreed within 0.13 meV per atom in nine of ten, but about one magnetic run in fifty ended in another state."}, "notes": ["The moments are spins alone, and a site's is that within a sphere whose radius is about 0.4 of its atom's shortest bond.", "A label such as O1 counts that element's sites, in the structure's order.", "The values with spin–orbit coupling rest on a further run, with no atom moved and the spins started along c. All the others leave it out.", "In our tests on oxides, the gap in r²SCAN with a U missed measured ones by 0.5 eV on average, and was about as often too wide as too narrow."], "caution": "Some of these results are doubtful; see the notes after them.", "structure": {"cell": {"a": 8.367, "c": 21.799}, "sites": [["Mn", "3a", 0, 0, 0], ["Fe", "6c", 0, 0, 0.1461], ["Sb", "6c", 0, 0, 0.3545], ["P", "18f", 0.0067, 0.2943, 0.7492], ["O", "18f", 0.0016, 0.2002, 0.8084], ["O", "18f", 0.026, 0.191, 0.0804], ["O", "18f", 0.0744, 0.2206, 0.6953], ["O", "18f", 0.0799, 0.2194, 0.405]], "relaxed_in": "r²SCAN+U (U = 1.7 eV on Mn and 2.5 eV on Fe)", "starting_structure": "a calculated one from the Materials Project"}, "values": {"magnetic_order": "ferrimagnetic", "kind_of_order_is_decided_in_this_method": true, "net_moment_μB_per_formula_unit": 5.0, "magnetisation_T": 0.13, "site_moments_μB": {"Mn": -4.43, "Fe": 4.05, "O1": 0.08, "O2": 0.05}, "with_spin_orbit": {"sizes_of_spin_moments_μB": {"Mn": 4.43, "Fe": 4.04}, "net_spin_moment_μB_per_formula_unit": 5.0}, "without_it_on_the_same_k_points": {"sizes_of_spin_moments_μB": {"Mn": 4.43, "Fe": 4.05}, "net_spin_moment_μB_per_formula_unit": 5.0}, "list_of_orders": [{"order": "the ground state's order (spins opposed in all of the Fe–Mn pairs at 3.18 Å and none of the Fe–Fe pairs at 4.91 Å)", "energy_meV_per_magnetic_atom": -4.6}, {"order": "spins opposed in none of the Fe–Mn pairs at 3.18 Å and all of the Fe–Fe pairs at 4.91 Å", "energy_meV_per_magnetic_atom": -4.0}, {"order": "spins opposed in all of the Fe–Mn pairs at 3.18 Å and 1/3 of the Fe–Fe pairs at 4.91 Å", "energy_meV_per_magnetic_atom": -3.5}, {"order": "parallel spins", "energy_meV_per_magnetic_atom": 0}]}, "ground_state": {"method": "r²SCAN+U", "program": "dft", "energy_above_hull_meV_per_atom": 0}, "notes_on_the_results": {"notes": ["By their coarse meshes of k-points, the list's energies can be several meV off.", "Spins are opposed in all of the Fe–Mn pairs at 3.18 Å.", "This is the lowest state found from ten collinear starts. The list's distances and energies, per Mn or Fe atom, are from rougher runs with fewer k-points, on the structure relaxed from parallel spins. With the full k-points, and relaxed only where that promised a gain, this state lies 4.6 meV per Mn or Fe atom below parallel spins. Relaxing this order promised next to no gain, so its structure is the one to which the parallel start relaxed. The list leaves out further states, from −2.7 up."]}}